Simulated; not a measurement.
{"material": "amorphous Al₆₃Ge₂₀Si₁₇ oxide", "family": "silicate glasses and oxynitrides", "design": {"base": "Al", "second": "Si", "second_percent": 17, "third": "Ge", "third_percent": 20, "fourth": null, "fourth_percent": 0, "nitrogen": 0}, "nominal_atomic_percent": {"Al": 23.46, "Ge": 7.45, "O": 62.76, "Si": 6.33}, "method": "The learned potential PET-MAD-S 1.6 cooled 6 melts of about 102 atoms (starting temperature 3100 to 3400 K) at 67 to 75 K/ps, with its pressure corrected to DFT's, to 45% of their starting temperature, and then to 300 K in a few ps. r²SCAN+rVV10 then relaxed each glass's atoms and volume at 0 K. Springs kept the hot anions from pairing. So fast a quench leaves more disorder than a real glass has, and the composition may really crystallise or unmix. VASP then calculated the cells in r²SCAN+rVV10 at one k-point, without spin. A cell counts as relaxed if no force is over 0.15 eV/Å. A learned potential proposes how the ions follow a strain or a field, and directions in which it slides are pinned. That can leave one cell's modulus a fifth too high. The moduli are Voigt's averages, an upper bound. Neighbours are counted within 1.32 times the cation's usual distance to its three nearest anions, and their means are over the cations. The mean bond length averages each kind of bond's median. The formation energy is from the elements' crystals and molecules, whose runs had their own cutoff and k-meshes, with no correction. The electrons' responses are plain r²SCAN's. The spectrum is of independent electrons on a finer mesh, with the empty bands raised by HSE06's shift. Tauc's line is fitted where α is 30,000 to 100,000 per cm, and no gap is given where it ends well below the cells' lowest transitions. The index is at 633 nm, from ε∞ in a finite field, with that spectrum's dispersion.", "check_against_measurements": {"summary": "Against measurements on dense films and bulk glasses of oxides and oxynitrides, this method's mean error, and its root-mean-square error in a change, were: density 1% low and 5% (45 cases); Young's modulus 18% low and 21% (29 cases); index 1% high and 3% (34 cases); dielectric constant κ 3% low and 37% (76 cases); Tauc gap 13% low and 23% (31 cases, and 1 with no value). Over amorphous materials of all sorts, they were 1% high and 2% for 50 bond lengths, and 1% high and 13% for 53 coordination numbers. No formation energy or thermal conductivity was compared.", "properties": {"density": {"bar": "met", "least_change_taken_as_resolved": "12%"}, "Young's modulus": {"bar": "missed, with an error in a change of 21% (23% among films), against a bar of 11% and 64% for predicting no change", "least_change_taken_as_resolved": "26%"}, "refractive index": {"bar": "missed, with an error in a change of 4.1% among films, against a bar of 3.5% and 19% for predicting no change", "least_change_taken_as_resolved": "7%"}, "dielectric constant κ": {"bar": "missed, with an error in a change of 37% (45% among films), against a bar of 15% and 90% for predicting no change", "least_change_taken_as_resolved": "57%"}, "Tauc gap": {"bar": "missed, with an error in a change of 23%, against a bar of 9% and 39% for predicting no change", "least_change_taken_as_resolved": "26%"}, "mean bond length": {"bar": "missed, with an error in a change of 2.7% among films, against a bar of 2% and 22% for predicting no change", "least_change_taken_as_resolved": "4%"}, "mean coordination number": {"bar": "missed, with an error in a change of 13% (15% among films), against a bar of 10% and 69% for predicting no change", "least_change_taken_as_resolved": "17%"}}}, "density_g_per_cm3": {"mean": 3.301, "standard_error": 0.057, "cells": 6}, "youngs_modulus_gpa": {"mean": 118.66, "standard_error": 10.083, "cells": 6}, "refractive_index": {"mean": 1.671, "standard_error": 0.013, "cells": 4}, "static_dielectric_constant": {"mean": 7.882, "standard_error": 0.308, "cells": 4}, "tauc_gap_ev": {"mean": 5.052, "standard_error": 0.069, "cells": 4}, "mean_coordination": {"mean": 4.425, "standard_error": 0.044, "cells": 6}, "mean_bond_length_angstrom": {"mean": 1.778, "standard_error": 0.005, "cells": 6}, "formation_energy_ev_per_atom": {"mean": -2.824, "standard_error": 0.01, "cells": 6}, "reuss_lower_bound_on_youngs_modulus_gpa": 109.942, "neighbours": {"Al": {"O": {"number": 4.562, "median_distance_angstrom": 1.814}}, "Ge": {"O": {"number": 4.333, "median_distance_angstrom": 1.779}}, "O": {"Al": {"number": 1.711, "median_distance_angstrom": 1.814}, "Ge": {"number": 0.508, "median_distance_angstrom": 1.779}, "Si": {"number": 0.409, "median_distance_angstrom": 1.621}}, "Si": {"O": {"number": 4.026, "median_distance_angstrom": 1.621}}}, "spectrum": {"note": "Near and below the gap it includes the defect states that so fast a quench leaves.", "photon_energy_ev": [4.1, 4.6, 5.1, 5.6, 6.1, 6.6, 7.1, 7.6, 8.1], "epsilon_2": [0.004, 0.02, 0.05, 0.081, 0.231, 0.421, 0.565, 0.728, 0.852]}, "notes_on_the_results": {"remarks": ["HSE06's highest filled and lowest empty levels at Γ, which may be a defect's, lie 5.01, 4.75, 5.21, 3.49 eV apart in the cells. It puts the six levels on each side of the gap 1.30 eV further apart, on average, than r²SCAN does.", "Tauc's line is fitted to the cells' mean r²SCAN spectrum of independent electrons, raised by that much, where α is 30,000 to 100,000 cm⁻¹. α first reaches 10,000 cm⁻¹ at 5.40 eV and 100,000 cm⁻¹ at 6.90 eV.", "The cells' own indices are 1.634, 1.674, 1.681, 1.693, and those cells' mean density is 3.353 g/cm³."]}, "run_times": ["melt and quench on the learned potential PET-MAD-S 1.6 (with VASP's single points, to correct its pressure), 6 runs (102 atoms): 2,890 to 13,043 s each on 4 vCPUs (AMD EPYC, Intel Xeon).", "r²SCAN+rVV10 relaxation in VASP, 6 runs (102 atoms): 389 to 1,115 s each on 16 vCPUs (AMD EPYC, Intel Xeon).", "r²SCAN response to a field in VASP, 4 runs (102 atoms): 1,185 to 2,141 s each on 16 vCPUs (AMD EPYC).", "r²SCAN+rVV10 force constants in VASP, 4 runs (102 atoms): 765 to 1,463 s each on 16 vCPUs (AMD EPYC, Intel Xeon).", "r²SCAN+rVV10 elastic constants in VASP, 6 runs (102 atoms): 1,446 to 2,728 s each on 16 vCPUs (AMD EPYC, Intel Xeon).", "HSE06 levels in VASP, 4 runs (102 atoms): 139 to 187 s each on 16 vCPUs (AMD EPYC, Intel Xeon).", "r²SCAN optical spectrum in VASP, 4 runs (102 atoms): 473 to 659 s each on 16 vCPUs (AMD EPYC, Intel Xeon)."]}